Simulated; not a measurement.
{"material": "amorphous Si₀.₈Ta₀.₂O₂.₁ on 4H-SiC", "family": "amorphous insulators on GaN and silicon carbide", "design": {"channel": "4H-SiC", "host": "Si", "guest": "Ta", "share": 0.2, "nitrogen": 0}, "what": "one periodic stack of amorphous Si₀.₈Ta₀.₂O₂.₁ and 4H-SiC(0001), with two interfaces", "formula": "Ta6C120H24O75Si144", "method": "Quenched from the melt with the learned potential PET-MAD, and partly relaxed in r²SCAN with the channel's inner planes held. The barriers use this stack's line-up, HSE06 edges for the channel, and dielectric-dependent PBE0 edges for the vibrating glass. The channel is two mirrored halves, whose backs are capped with hydrogen and face each other across a gap.", "check_against_measurements": {"summary": "Barriers for holes were compared with 18 photoemission values from three groups, mostly of simple oxides on GaN. A change of insulator within one group's values was 0.63 eV off, against 1.03 eV for predicting no change, but among the metal oxides alone it was hardly better than predicting no change. Barriers for electrons failed the same check (1.6 eV off, no better than no change), and oxynitrides, the interface's own dipole and the other properties are unchecked.", "properties": {"barrier for holes": {"bar": "missed, with an error in a change of 0.63 eV, where 0.5 was allowed and predicting no change gives 1.03", "least_change_taken_as_resolved": "0.65 eV"}}, "failed": {"barrier for electrons": "an error in a change of 1.63 eV, against a bar of 0.50 and 1.60 for predicting no change"}}, "known_limit": "Against 12 measured cases on GaN and SiC, ten of this method's conduction edges were within about 0.8 eV, as often high as low. MgO's was about 3 eV too low, and that of an oxide of Al and Ti 1.5 eV too high. So a change in the barrier for electrons between insulators was no better than predicting none.", "caveats": ["By our own rule, a cell is partly crystallised if its cations' strongest Bragg peak is over half a perfect crystal's. Glassy ones have 0.15 to 0.4 of it, and some lie between.", "The hybrid's gaps of these glasses can miss those of real films by about 2 eV either way. Silica's is 9.9 eV against a measured 8.9 (Afanas'ev and Stesmans, 2000), and MgO's barriers on GaN are 2.3 eV for holes and 0.1 for electrons, against a measured 1.2 and 2.8 (Supardan and colleagues, 2019)."], "against_photoemission": "This very pair wasn't compared. In the check's SiO₂ on 4H-SiC, the insulator's conduction edge over the channel's valence edge is 0.13 eV above one group's measured value, and the barrier for holes is 0.88 eV above one group's measured value. This design may miss by another amount.", "quench_ps": 13.8, "partly_crystallised": false, "strongest_bragg_peak_of_the_cations": 0.305, "barriers_ev": {"electrons": 1.693, "holes": 3.414}, "r2scan_gap_at_one_k_point_ev": 2.144, "largest_force_left_ev_angstrom": 0.123, "structure_from_learned_potential": {"lattice_angstrom": [[9.228, 5.328, 0.0], [-9.228, 5.328, 0.0], [0.0, 0.0, 43.12]], "sites_fractional": [["Si", 0.9913, 0.497, 0.6369], ["Si", 0.1633, 0.8416, 0.6357], ["Si", 0.0022, 0.0071, 0.6346], ["Si", 0.1664, 0.3463, 0.636], ["Si", 0.3361, 0.6743, 0.6359], ["Si", 0.3326, 0.172, 0.6336], ["Si", 0.5007, 0.505, 0.6345], ["Si", 0.6675, 0.8442, 0.6355], ["Si", 0.4941, 0.9983, 0.6356], ["Si", 0.6665, 0.3384, 0.6354], ["Si", 0.8298, 0.6694, 0.6351], ["Si", 0.8375, 0.1665, 0.6344], ["C", 0.163, 0.6692, 0.6238], ["C", 0.3319, 0.0033, 0.6202], ["C", 0.1669, 0.1761, 0.6207], ["C", 0.3353, 0.5071, 0.6213], ["C", 0.4999, 0.8377, 0.62], ["C", 0.5007, 0.3371, 0.6206], ["C", 0.6657, 0.6741, 0.6212], ["C", 0.8352, 0.0023, 0.6198], ["C", 0.6662, 0.1686, 0.6233], ["C", 0.8308, 0.5032, 0.6204], ["C", 0.9964, 0.8361, 0.6208], ["C", 0.9978, 0.3363, 0.6204], ["Si", 0.1657, 0.667, 0.5782], ["Si", 0.3331, 0.0, 0.5768], ["Si", 0.1664, 0.1687, 0.577], ["Si", 0.3338, 0.5013, 0.5773], ["Si", 0.4999, 0.8337, 0.5768], ["Si", 0.5003, 0.3339, 0.5768], ["Si", 0.6665, 0.6684, 0.5772], ["Si", 0.8338, 0.0, 0.5765], ["Si", 0.6664, 0.1671, 0.5777], ["Si", 0.8331, 0.5004, 0.577], ["Si", 0.9991, 0.8334, 0.5771], ["Si", 0.9997, 0.3337, 0.577], ["C", 0.1667, 0.5, 0.5627], ["C", 0.3333, 0.8333, 0.5627], ["C", 0.1667, 1.0, 0.5627], ["C", 0.3333, 0.3333, 0.5627], ["C", 0.5, 0.6667, 0.5627], ["C", 0.5, 0.1667, 0.5627], ["C", 0.6667, 0.5, 0.5627], ["C", 0.8333, 0.8333, 0.5627], ["C", 0.6667, 1.0, 0.5627], ["C", 0.8333, 0.3333, 0.5627], ["C", 0.0, 0.6667, 0.5627], ["C", 0.0, 0.1667, 0.5627], ["Si", 0.1667, 0.5, 0.5188], ["Si", 0.3333, 0.8333, 0.5188], ["Si", 0.1667, 1.0, 0.5188], ["Si", 0.3333, 0.3333, 0.5188], ["Si", 0.5, 0.6667, 0.5188], ["Si", 0.5, 0.1667, 0.5188], ["Si", 0.6667, 0.5, 0.5188], ["Si", 0.8333, 0.8333, 0.5188], ["Si", 0.6667, 1.0, 0.5188], ["Si", 0.8333, 0.3333, 0.5188], ["Si", 0.0, 0.6667, 0.5188], ["Si", 0.0, 0.1667, 0.5188], ["C", 0.1667, 0.6667, 0.5041], ["C", 0.3333, 0.0, 0.5041], ["C", 0.1667, 0.1667, 0.5041], ["C", 0.3333, 0.5, 0.5041], ["C", 0.5, 0.8333, 0.5041], ["C", 0.5, 0.3333, 0.5041], ["C", 0.6667, 0.6667, 0.5041], ["C", 0.8333, 0.0, 0.5041], ["C", 0.6667, 0.1667, 0.5041], ["C", 0.8333, 0.5, 0.5041], ["C", 0.0, 0.8333, 0.5041], ["C", 0.0, 0.3333, 0.5041], ["Si", 0.1667, 0.6667, 0.4603], ["Si", 0.3333, 0.0, 0.4603], ["Si", 0.1667, 0.1667, 0.4603], ["Si", 0.3333, 0.5, 0.4603], ["Si", 0.5, 0.8333, 0.4603], ["Si", 0.5, 0.3333, 0.4603], ["Si", 0.6667, 0.6667, 0.4603], ["Si", 0.8333, 0.0, 0.4603], ["Si", 0.6667, 0.1667, 0.4603], ["Si", 0.8333, 0.5, 0.4603], ["Si", 0.0, 0.8333, 0.4603], ["Si", 0.0, 0.3333, 0.4603], ["C", 1.0, 0.5, 0.4459], ["C", 0.1667, 0.8333, 0.4459], ["C", 0.0, 0.0, 0.4459], ["C", 0.1667, 0.3333, 0.4459], ["C", 0.3333, 0.6667, 0.4459], ["C", 0.3333, 0.1667, 0.4459], ["C", 0.5, 0.5, 0.4459], ["C", 0.6667, 0.8333, 0.4459], ["C", 0.5, 1.0, 0.4459], ["C", 0.6667, 0.3333, 0.4459], ["C", 0.8333, 0.6667, 0.4459], ["C", 0.8333, 0.1667, 0.4459], ["Si", 1.0, 0.5, 0.402], ["Si", 0.1667, 0.8333, 0.402], ["Si", 0.0, 0.0, 0.402], ["Si", 0.1667, 0.3333, 0.402], ["Si", 0.3333, 0.6667, 0.402], ["Si", 0.3333, 0.1667, 0.402], ["Si", 0.5, 0.5, 0.402], ["Si", 0.6667, 0.8333, 0.402], ["Si", 0.5, 1.0, 0.402], ["Si", 0.6667, 0.3333, 0.402], ["Si", 0.8333, 0.6667, 0.402], ["Si", 0.8333, 0.1667, 0.402], ["C", 0.1667, 0.6667, 0.3873], ["C", 0.3333, 0.0, 0.3873], ["C", 0.1667, 0.1667, 0.3873], ["C", 0.3333, 0.5, 0.3873], ["C", 0.5, 0.8333, 0.3873], ["C", 0.5, 0.3333, 0.3873], ["C", 0.6667, 0.6667, 0.3873], ["C", 0.8333, 0.0, 0.3873], ["C", 0.6667, 0.1667, 0.3873], ["C", 0.8333, 0.5, 0.3873], ["C", 0.0, 0.8333, 0.3873], ["C", 0.0, 0.3333, 0.3873], ["H", 0.1667, 0.6667, 0.3625], ["H", 0.3333, 0.0, 0.3625], ["H", 0.1667, 0.1667, 0.3625], ["H", 0.3333, 0.5, 0.3625], ["H", 0.5, 0.8333, 0.3625], ["H", 0.5, 0.3333, 0.3625], ["H", 0.6667, 0.6667, 0.3625], ["H", 0.8333, 0.0, 0.3625], ["H", 0.6667, 0.1667, 0.3625], ["H", 0.8333, 0.5, 0.3625], ["H", 0.0, 0.8333, 0.3625], ["H", 0.0, 0.3333, 0.3625], ["Si", 0.0043, 0.5032, 0.9993], ["Si", 0.1714, 0.85, 0.9969], ["Si", 0.9989, 0.003, 0.0018], ["Si", 0.161, 0.33, 0.9984], ["Si", 0.3317, 0.6707, 0.9999], ["Si", 0.3414, 0.1717, 0.9992], ["Si", 0.5046, 0.5064, 0.9983], ["Si", 0.6693, 0.8331, 0.0006], ["Si", 0.5032, 0.0071, 0.9993], ["Si", 0.6691, 0.3386, 0.001], ["Si", 0.8336, 0.6698, 0.999], ["Si", 0.8252, 0.1606, 0.0012], ["C", 0.167, 0.6755, 0.0134], ["C", 0.3368, 0.0047, 0.0147], ["C", 0.1706, 0.1697, 0.0139], ["C", 0.3316, 0.4998, 0.0123], ["C", 0.5022, 0.837, 0.0133], ["C", 0.5021, 0.3399, 0.0143], ["C", 0.6678, 0.6675, 0.0154], ["C", 0.8318, 0.9994, 0.0162], ["C", 0.6663, 0.1706, 0.0158], ["C", 0.8378, 0.5051, 0.0136], ["C", 0.0004, 0.8357, 0.0136], ["C", 0.9971, 0.3317, 0.0139], ["Si", 0.1666, 0.6692, 0.0576], ["Si", 0.3337, 0.0003, 0.0581], ["Si", 0.1679, 0.1677, 0.0581], ["Si", 0.3329, 0.4994, 0.0574], ["Si", 0.5003, 0.8342, 0.0578], ["Si", 0.5, 0.3345, 0.0581], ["Si", 0.6668, 0.6664, 0.0586], ["Si", 0.8328, 0.9995, 0.0591], ["Si", 0.6664, 0.1672, 0.0588], ["Si", 0.8344, 0.5012, 0.0579], ["Si", 0.0002, 0.8332, 0.0579], ["Si", 0.9996, 0.333, 0.058], ["C", 0.1667, 0.5, 0.0729], ["C", 0.3333, 0.8333, 0.0729], ["C", 0.1667, 1.0, 0.0729], ["C", 0.3333, 0.3333, 0.0729], ["C", 0.5, 0.6667, 0.0729], ["C", 0.5, 0.1667, 0.0729], ["C", 0.6667, 0.5, 0.0729], ["C", 0.8333, 0.8333, 0.0729], ["C", 0.6667, 1.0, 0.0729], ["C", 0.8333, 0.3333, 0.0729], ["C", 0.0, 0.6667, 0.0729], ["C", 0.0, 0.1667, 0.0729], ["Si", 0.1667, 0.5, 0.1168], ["Si", 0.3333, 0.8333, 0.1168], ["Si", 0.1667, 1.0, 0.1168], ["Si", 0.3333, 0.3333, 0.1168], ["Si", 0.5, 0.6667, 0.1168], ["Si", 0.5, 0.1667, 0.1168], ["Si", 0.6667, 0.5, 0.1168], ["Si", 0.8333, 0.8333, 0.1168], ["Si", 0.6667, 1.0, 0.1168], ["Si", 0.8333, 0.3333, 0.1168], ["Si", 0.0, 0.6667, 0.1168], ["Si", 0.0, 0.1667, 0.1168], ["C", 0.1667, 0.6667, 0.1314], ["C", 0.3333, 0.0, 0.1314], ["C", 0.1667, 0.1667, 0.1314], ["C", 0.3333, 0.5, 0.1314], ["C", 0.5, 0.8333, 0.1314], ["C", 0.5, 0.3333, 0.1314], ["C", 0.6667, 0.6667, 0.1314], ["C", 0.8333, 0.0, 0.1314], ["C", 0.6667, 0.1667, 0.1314], ["C", 0.8333, 0.5, 0.1314], ["C", 0.0, 0.8333, 0.1314], ["C", 0.0, 0.3333, 0.1314], ["Si", 0.1667, 0.6667, 0.1752], ["Si", 0.3333, 0.0, 0.1752], ["Si", 0.1667, 0.1667, 0.1752], ["Si", 0.3333, 0.5, 0.1752], ["Si", 0.5, 0.8333, 0.1752], ["Si", 0.5, 0.3333, 0.1752], ["Si", 0.6667, 0.6667, 0.1752], ["Si", 0.8333, 0.0, 0.1752], ["Si", 0.6667, 0.1667, 0.1752], ["Si", 0.8333, 0.5, 0.1752], ["Si", 0.0, 0.8333, 0.1752], ["Si", 0.0, 0.3333, 0.1752], ["C", 1.0, 0.5, 0.1897], ["C", 0.1667, 0.8333, 0.1897], ["C", 0.0, 0.0, 0.1897], ["C", 0.1667, 0.3333, 0.1897], ["C", 0.3333, 0.6667, 0.1897], ["C", 0.3333, 0.1667, 0.1897], ["C", 0.5, 0.5, 0.1897], ["C", 0.6667, 0.8333, 0.1897], ["C", 0.5, 1.0, 0.1897], ["C", 0.6667, 0.3333, 0.1897], ["C", 0.8333, 0.6667, 0.1897], ["C", 0.8333, 0.1667, 0.1897], ["Si", 1.0, 0.5, 0.2336], ["Si", 0.1667, 0.8333, 0.2336], ["Si", 0.0, 0.0, 0.2336], ["Si", 0.1667, 0.3333, 0.2336], ["Si", 0.3333, 0.6667, 0.2336], ["Si", 0.3333, 0.1667, 0.2336], ["Si", 0.5, 0.5, 0.2336], ["Si", 0.6667, 0.8333, 0.2336], ["Si", 0.5, 1.0, 0.2336], ["Si", 0.6667, 0.3333, 0.2336], ["Si", 0.8333, 0.6667, 0.2336], ["Si", 0.8333, 0.1667, 0.2336], ["C", 0.1667, 0.6667, 0.2482], ["C", 0.3333, 0.0, 0.2482], ["C", 0.1667, 0.1667, 0.2482], ["C", 0.3333, 0.5, 0.2482], ["C", 0.5, 0.8333, 0.2482], ["C", 0.5, 0.3333, 0.2482], ["C", 0.6667, 0.6667, 0.2482], ["C", 0.8333, 0.0, 0.2482], ["C", 0.6667, 0.1667, 0.2482], ["C", 0.8333, 0.5, 0.2482], ["C", 0.0, 0.8333, 0.2482], ["C", 0.0, 0.3333, 0.2482], ["H", 0.1667, 0.6667, 0.273], ["H", 0.3333, 0.0, 0.273], ["H", 0.1667, 0.1667, 0.273], ["H", 0.3333, 0.5, 0.273], ["H", 0.5, 0.8333, 0.273], ["H", 0.5, 0.3333, 0.273], ["H", 0.6667, 0.6667, 0.273], ["H", 0.8333, 0.0, 0.273], ["H", 0.6667, 0.1667, 0.273], ["H", 0.8333, 0.5, 0.273], ["H", 0.0, 0.8333, 0.273], ["H", 0.0, 0.3333, 0.273], ["O", 0.0249, 0.0188, 0.6727], ["O", 0.9027, 0.6332, 0.8031], ["O", 0.6333, 0.1726, 0.8496], ["Ta", 0.1739, 0.7134, 0.7487], ["O", 0.1888, 0.5672, 0.7238], ["O", 0.0743, 0.4559, 0.8414], ["Si", 0.475, 0.7032, 0.8273], ["O", 0.327, 0.7103, 0.8285], ["O", 0.0296, 0.9099, 0.7911], ["Si", 0.6768, 0.6776, 0.9457], ["O", 0.0646, 0.3997, 0.9024], ["Ta", 0.6263, 0.7932, 0.7546], ["O", 0.2897, 0.8681, 0.7765], ["O", 0.0251, 0.5011, 0.9619], ["Si", 0.9745, 0.3627, 0.871], ["O", 0.2934, 0.1106, 0.7977], ["O", 0.5061, 0.8259, 0.7252], ["O", 0.1685, 0.3891, 0.6722], ["O", 0.6536, 0.5061, 0.7244], ["Si", 0.4088, 0.8337, 0.6969], ["O", 0.1917, 0.0699, 0.7231], ["O", 0.6735, 0.8782, 0.673], ["O", 0.6629, 0.3394, 0.9636], ["O", 0.7045, 0.1761, 0.9147], ["O", 0.7793, 0.7561, 0.7661], ["O", 0.8452, 0.9174, 0.8638], ["Si", 0.2951, 0.8151, 0.8508], ["O", 0.6826, 0.698, 0.9077], ["Si", 0.9222, 0.7538, 0.7773], ["O", 0.5473, 0.0909, 0.7923], ["O", 0.3772, 0.0666, 0.9126], ["O", 0.3844, 0.8575, 0.8825], ["O", 0.7655, 0.0519, 0.8182], ["O", 0.5198, 0.501, 0.6723], ["O", 0.501, 0.593, 0.7488], ["O", 0.5972, 0.3889, 0.8416], ["Si", 0.8897, 0.0614, 0.8433], ["O", 0.1324, 0.3095, 0.9595], ["Si", 0.152, 0.4109, 0.7095], ["Si", 0.6865, 0.1508, 0.8159], ["O", 0.7957, 0.122, 0.9646], ["O", 0.0074, 0.729, 0.7476], ["O", 0.9568, 0.4671, 0.6738], ["O", 0.3156, 0.6631, 0.9626], ["O", 0.8511, 0.1495, 0.672], ["O", 0.9887, 0.2991, 0.7201], ["O", 0.255, 0.3543, 0.7225], ["O", 0.6161, 0.4888, 0.7877], ["O", 0.602, 0.331, 0.899], ["O", 0.3179, 0.1609, 0.6713], ["Si", 0.0544, 0.7533, 0.8889], ["O", 0.3471, 0.9657, 0.8341], ["O", 0.7818, 0.9465, 0.7279], ["O", 0.9095, 0.195, 0.8639], ["Si", 0.0532, 0.1493, 0.9402], ["O", 0.67, 0.3604, 0.6749], ["Si", 0.747, 0.0171, 0.6981], ["Ta", 0.1748, 0.5584, 0.9306], ["O", 0.8493, 0.4142, 0.865], ["O", 0.1788, 0.8932, 0.9597], ["O", 0.4765, 0.9743, 0.6733], ["O", 0.5517, 0.7707, 0.8608], ["O", 0.8059, 0.6466, 0.6731], ["O", 0.6227, 0.9118, 0.9138], ["O", 0.9132, 0.1018, 0.9181], ["Si", 0.4853, 0.7924, 0.8942], ["O", 0.7066, 0.6652, 0.841], ["O", 0.3614, 0.171, 0.9616], ["O", 0.18, 0.1433, 0.9222], ["O", 0.6782, 0.8171, 0.9626], ["O", 0.5314, 0.5343, 0.96], ["Si", 0.1261, 0.0799, 0.7981], ["O", 0.515, 0.0295, 0.9619], ["O", 0.3616, 0.6359, 0.9074], ["O", 0.3542, 0.6952, 0.6736], ["Si", 0.7513, 0.0649, 0.9288], ["O", 0.2811, 0.8388, 0.7159], ["Ta", 0.5491, 0.1929, 0.9336], ["Si", 0.372, 0.0127, 0.7987], ["O", 0.1146, 0.9082, 0.9031], ["O", 0.813, 0.3121, 0.8027], ["Si", 0.5916, 0.5174, 0.8237], ["Si", 0.7739, 0.7474, 0.8742], ["Ta", 0.8333, 0.3237, 0.7067], ["O", 0.1205, 0.7376, 0.8551], ["O", 0.6879, 0.1204, 0.713], ["Si", 0.2257, 0.0186, 0.9307], ["O", 0.449, 0.5392, 0.8231], ["O", 0.8873, 0.6913, 0.881], ["O", 0.1364, 0.1855, 0.77], ["O", 0.5604, 0.7959, 0.7954], ["Si", 0.2498, 0.2243, 0.7418], ["Si", 0.6658, 0.324, 0.8662], ["Si", 0.1722, 0.0268, 0.687], ["O", 0.4204, 0.2986, 0.7507], ["Si", 0.5449, 0.4666, 0.7538], ["O", 0.0444, 0.1092, 0.8263], ["Si", 0.6622, 0.5074, 0.6879], ["Ta", 0.9638, 0.4965, 0.8128], ["O", 0.8281, 0.4217, 0.7381], ["O", 0.104, 0.6645, 0.9117], ["O", 0.995, 0.015, 0.9646], ["O", 0.1585, 0.8771, 0.6728], ["O", 0.096, 0.5591, 0.7815], ["O", 0.8165, 0.6723, 0.9606]]}, "structure_after_r2scan": {"lattice_angstrom": [[9.228, 5.328, 0.0], [-9.228, 5.328, 0.0], [0.0, 0.0, 43.12]], "sites_fractional": [["Si", 0.9914, 0.492, 0.6374], ["Si", 0.1635, 0.8365, 0.6358], ["Si", 0.0022, 0.0024, 0.6349], ["Si", 0.1663, 0.3396, 0.6358], ["Si", 0.336, 0.6692, 0.6358], ["Si", 0.3322, 0.1673, 0.6339], ["Si", 0.5004, 0.5004, 0.6351], ["Si", 0.6672, 0.8389, 0.6354], ["Si", 0.4938, 0.9931, 0.636], ["Si", 0.6661, 0.3333, 0.6353], ["Si", 0.8295, 0.6646, 0.6354], ["Si", 0.8368, 0.1617, 0.6347], ["C", 0.163, 0.665, 0.624], ["C", 0.3324, 0.9996, 0.6204], ["C", 0.1667, 0.1713, 0.6207], ["C", 0.335, 0.5022, 0.6214], ["C", 0.4999, 0.8336, 0.6201], ["C", 0.5001, 0.3329, 0.6208], ["C", 0.6655, 0.6697, 0.6214], ["C", 0.8351, 0.9982, 0.62], ["C", 0.6656, 0.164, 0.6235], ["C", 0.8313, 0.4992, 0.6207], ["C", 0.9961, 0.8316, 0.6211], ["C", 0.9979, 0.332, 0.6207], ["Si", 0.1655, 0.6661, 0.5782], ["Si", 0.3333, 0.9995, 0.577], ["Si", 0.1663, 0.1678, 0.5771], ["Si", 0.334, 0.5005, 0.5773], ["Si", 0.5, 0.8332, 0.5769], ["Si", 0.5, 0.3331, 0.577], ["Si", 0.6664, 0.6677, 0.5773], ["Si", 0.834, 0.9994, 0.5767], ["Si", 0.6663, 0.1662, 0.5778], ["Si", 0.8333, 0.4999, 0.5772], ["Si", 0.9988, 0.8325, 0.5772], ["Si", 0.9996, 0.333, 0.5772], ["C", 0.1667, 0.5, 0.5627], ["C", 0.3333, 0.8333, 0.5627], ["C", 0.1667, 1.0, 0.5627], ["C", 0.3333, 0.3333, 0.5627], ["C", 0.5, 0.6667, 0.5627], ["C", 0.5, 0.1667, 0.5627], ["C", 0.6667, 0.5, 0.5627], ["C", 0.8333, 0.8333, 0.5627], ["C", 0.6667, 1.0, 0.5627], ["C", 0.8333, 0.3333, 0.5627], ["C", 0.0, 0.6667, 0.5627], ["C", 0.0, 0.1667, 0.5627], ["Si", 0.1667, 0.5, 0.5188], ["Si", 0.3333, 0.8333, 0.5188], ["Si", 0.1667, 1.0, 0.5188], ["Si", 0.3333, 0.3333, 0.5188], ["Si", 0.5, 0.6667, 0.5188], ["Si", 0.5, 0.1667, 0.5188], ["Si", 0.6667, 0.5, 0.5188], ["Si", 0.8333, 0.8333, 0.5188], ["Si", 0.6667, 1.0, 0.5188], ["Si", 0.8333, 0.3333, 0.5188], ["Si", 0.0, 0.6667, 0.5188], ["Si", 0.0, 0.1667, 0.5188], ["C", 0.1667, 0.6667, 0.5041], ["C", 0.3333, 0.0, 0.5041], ["C", 0.1667, 0.1667, 0.5041], ["C", 0.3333, 0.5, 0.5041], ["C", 0.5, 0.8333, 0.5041], ["C", 0.5, 0.3333, 0.5041], ["C", 0.6667, 0.6667, 0.5041], ["C", 0.8333, 0.0, 0.5041], ["C", 0.6667, 0.1667, 0.5041], ["C", 0.8333, 0.5, 0.5041], ["C", 0.0, 0.8333, 0.5041], ["C", 0.0, 0.3333, 0.5041], ["Si", 0.1667, 0.6667, 0.4603], ["Si", 0.3333, 0.0, 0.4603], ["Si", 0.1667, 0.1667, 0.4603], ["Si", 0.3333, 0.5, 0.4603], ["Si", 0.5, 0.8333, 0.4603], ["Si", 0.5, 0.3333, 0.4603], ["Si", 0.6667, 0.6667, 0.4603], ["Si", 0.8333, 0.0, 0.4603], ["Si", 0.6667, 0.1667, 0.4603], ["Si", 0.8333, 0.5, 0.4603], ["Si", 0.0, 0.8333, 0.4603], ["Si", 0.0, 0.3333, 0.4603], ["C", 1.0, 0.5, 0.4459], ["C", 0.1667, 0.8333, 0.4459], ["C", 0.0, 0.0, 0.4459], ["C", 0.1667, 0.3333, 0.4459], ["C", 0.3333, 0.6667, 0.4459], ["C", 0.3333, 0.1667, 0.4459], ["C", 0.5, 0.5, 0.4459], ["C", 0.6667, 0.8333, 0.4459], ["C", 0.5, 1.0, 0.4459], ["C", 0.6667, 0.3333, 0.4459], ["C", 0.8333, 0.6667, 0.4459], ["C", 0.8333, 0.1667, 0.4459], ["Si", 1.0, 0.5, 0.402], ["Si", 0.1667, 0.8333, 0.402], ["Si", 0.0, 0.0, 0.402], ["Si", 0.1667, 0.3333, 0.402], ["Si", 0.3333, 0.6667, 0.402], ["Si", 0.3333, 0.1667, 0.402], ["Si", 0.5, 0.5, 0.402], ["Si", 0.6667, 0.8333, 0.402], ["Si", 0.5, 1.0, 0.402], ["Si", 0.6667, 0.3333, 0.402], ["Si", 0.8333, 0.6667, 0.402], ["Si", 0.8333, 0.1667, 0.402], ["C", 0.1667, 0.6667, 0.3873], ["C", 0.3333, 0.0, 0.3873], ["C", 0.1667, 0.1667, 0.3873], ["C", 0.3333, 0.5, 0.3873], ["C", 0.5, 0.8333, 0.3873], ["C", 0.5, 0.3333, 0.3873], ["C", 0.6667, 0.6667, 0.3873], ["C", 0.8333, 0.0, 0.3873], ["C", 0.6667, 0.1667, 0.3873], ["C", 0.8333, 0.5, 0.3873], ["C", 0.0, 0.8333, 0.3873], ["C", 0.0, 0.3333, 0.3873], ["H", 0.1667, 0.6667, 0.3625], ["H", 0.3333, 0.0, 0.3625], ["H", 0.1667, 0.1667, 0.3625], ["H", 0.3333, 0.5, 0.3625], ["H", 0.5, 0.8333, 0.3625], ["H", 0.5, 0.3333, 0.3625], ["H", 0.6667, 0.6667, 0.3625], ["H", 0.8333, 0.0, 0.3625], ["H", 0.6667, 0.1667, 0.3625], ["H", 0.8333, 0.5, 0.3625], ["H", 0.0, 0.8333, 0.3625], ["H", 0.0, 0.3333, 0.3625], ["Si", 0.004, 0.4992, 0.9994], ["Si", 0.1705, 0.8459, 0.9978], ["Si", 0.9989, 0.0003, 0.0024], ["Si", 0.1611, 0.3266, 0.9988], ["Si", 0.3316, 0.6673, 0.0001], ["Si", 0.3424, 0.1691, 0.9994], ["Si", 0.5043, 0.5031, 0.9992], ["Si", 0.6697, 0.83, 0.0011], ["Si", 0.503, 0.0031, 0.9997], ["Si", 0.6686, 0.335, 0.0009], ["Si", 0.8339, 0.6667, 0.9999], ["Si", 0.8251, 0.1572, 0.0013], ["C", 0.1668, 0.6724, 0.0134], ["C", 0.3366, 0.0017, 0.0148], ["C", 0.1711, 0.1672, 0.014], ["C", 0.3312, 0.4969, 0.0125], ["C", 0.5019, 0.8335, 0.0133], ["C", 0.5027, 0.3374, 0.0146], ["C", 0.6678, 0.6649, 0.0159], ["C", 0.832, 0.9969, 0.0164], ["C", 0.6665, 0.1679, 0.0157], ["C", 0.8376, 0.5015, 0.0135], ["C", 0.0002, 0.8332, 0.0141], ["C", 0.997, 0.3283, 0.0139], ["Si", 0.1665, 0.6686, 0.0576], ["Si", 0.3338, 1.0, 0.0581], ["Si", 0.1682, 0.1674, 0.0581], ["Si", 0.3327, 0.4986, 0.0576], ["Si", 0.5003, 0.8336, 0.0579], ["Si", 0.5001, 0.3341, 0.0582], ["Si", 0.6668, 0.6661, 0.0588], ["Si", 0.8326, 0.999, 0.0592], ["Si", 0.6663, 0.1668, 0.0587], ["Si", 0.8343, 0.5004, 0.0579], ["Si", 0.0, 0.8327, 0.0581], ["Si", 0.9992, 0.3321, 0.058], ["C", 0.1667, 0.5, 0.0729], ["C", 0.3333, 0.8333, 0.0729], ["C", 0.1667, 1.0, 0.0729], ["C", 0.3333, 0.3333, 0.0729], ["C", 0.5, 0.6667, 0.0729], ["C", 0.5, 0.1667, 0.0729], ["C", 0.6667, 0.5, 0.0729], ["C", 0.8333, 0.8333, 0.0729], ["C", 0.6667, 1.0, 0.0729], ["C", 0.8333, 0.3333, 0.0729], ["C", 0.0, 0.6667, 0.0729], ["C", 0.0, 0.1667, 0.0729], ["Si", 0.1667, 0.5, 0.1168], ["Si", 0.3333, 0.8333, 0.1168], ["Si", 0.1667, 1.0, 0.1168], ["Si", 0.3333, 0.3333, 0.1168], ["Si", 0.5, 0.6667, 0.1168], ["Si", 0.5, 0.1667, 0.1168], ["Si", 0.6667, 0.5, 0.1168], ["Si", 0.8333, 0.8333, 0.1168], ["Si", 0.6667, 1.0, 0.1168], ["Si", 0.8333, 0.3333, 0.1168], ["Si", 0.0, 0.6667, 0.1168], ["Si", 0.0, 0.1667, 0.1168], ["C", 0.1667, 0.6667, 0.1314], ["C", 0.3333, 0.0, 0.1314], ["C", 0.1667, 0.1667, 0.1314], ["C", 0.3333, 0.5, 0.1314], ["C", 0.5, 0.8333, 0.1314], ["C", 0.5, 0.3333, 0.1314], ["C", 0.6667, 0.6667, 0.1314], ["C", 0.8333, 0.0, 0.1314], ["C", 0.6667, 0.1667, 0.1314], ["C", 0.8333, 0.5, 0.1314], ["C", 0.0, 0.8333, 0.1314], ["C", 0.0, 0.3333, 0.1314], ["Si", 0.1667, 0.6667, 0.1752], ["Si", 0.3333, 0.0, 0.1752], ["Si", 0.1667, 0.1667, 0.1752], ["Si", 0.3333, 0.5, 0.1752], ["Si", 0.5, 0.8333, 0.1752], ["Si", 0.5, 0.3333, 0.1752], ["Si", 0.6667, 0.6667, 0.1752], ["Si", 0.8333, 0.0, 0.1752], ["Si", 0.6667, 0.1667, 0.1752], ["Si", 0.8333, 0.5, 0.1752], ["Si", 0.0, 0.8333, 0.1752], ["Si", 0.0, 0.3333, 0.1752], ["C", 1.0, 0.5, 0.1897], ["C", 0.1667, 0.8333, 0.1897], ["C", 0.0, 0.0, 0.1897], ["C", 0.1667, 0.3333, 0.1897], ["C", 0.3333, 0.6667, 0.1897], ["C", 0.3333, 0.1667, 0.1897], ["C", 0.5, 0.5, 0.1897], ["C", 0.6667, 0.8333, 0.1897], ["C", 0.5, 1.0, 0.1897], ["C", 0.6667, 0.3333, 0.1897], ["C", 0.8333, 0.6667, 0.1897], ["C", 0.8333, 0.1667, 0.1897], ["Si", 1.0, 0.5, 0.2336], ["Si", 0.1667, 0.8333, 0.2336], ["Si", 0.0, 0.0, 0.2336], ["Si", 0.1667, 0.3333, 0.2336], ["Si", 0.3333, 0.6667, 0.2336], ["Si", 0.3333, 0.1667, 0.2336], ["Si", 0.5, 0.5, 0.2336], ["Si", 0.6667, 0.8333, 0.2336], ["Si", 0.5, 1.0, 0.2336], ["Si", 0.6667, 0.3333, 0.2336], ["Si", 0.8333, 0.6667, 0.2336], ["Si", 0.8333, 0.1667, 0.2336], ["C", 0.1667, 0.6667, 0.2482], ["C", 0.3333, 0.0, 0.2482], ["C", 0.1667, 0.1667, 0.2482], ["C", 0.3333, 0.5, 0.2482], ["C", 0.5, 0.8333, 0.2482], ["C", 0.5, 0.3333, 0.2482], ["C", 0.6667, 0.6667, 0.2482], ["C", 0.8333, 0.0, 0.2482], ["C", 0.6667, 0.1667, 0.2482], ["C", 0.8333, 0.5, 0.2482], ["C", 0.0, 0.8333, 0.2482], ["C", 0.0, 0.3333, 0.2482], ["H", 0.1667, 0.6667, 0.273], ["H", 0.3333, 0.0, 0.273], ["H", 0.1667, 0.1667, 0.273], ["H", 0.3333, 0.5, 0.273], ["H", 0.5, 0.8333, 0.273], ["H", 0.5, 0.3333, 0.273], ["H", 0.6667, 0.6667, 0.273], ["H", 0.8333, 0.0, 0.273], ["H", 0.6667, 0.1667, 0.273], ["H", 0.8333, 0.5, 0.273], ["H", 0.0, 0.8333, 0.273], ["H", 0.0, 0.3333, 0.273], ["O", 0.0256, 0.0119, 0.6731], ["O", 0.8997, 0.6058, 0.8025], ["O", 0.6356, 0.1436, 0.8496], ["Ta", 0.175, 0.691, 0.7482], ["O", 0.1956, 0.5498, 0.7233], ["O", 0.0723, 0.438, 0.8402], ["Si", 0.475, 0.6788, 0.8282], ["O", 0.3267, 0.6853, 0.8301], ["O", 0.032, 0.8824, 0.7923], ["Si", 0.6774, 0.6698, 0.9467], ["O", 0.0652, 0.387, 0.9016], ["Ta", 0.6287, 0.7771, 0.7547], ["O", 0.2923, 0.8375, 0.7772], ["O", 0.0261, 0.4925, 0.9621], ["Si", 0.9757, 0.3429, 0.8701], ["O", 0.2984, 0.0825, 0.7966], ["O", 0.5078, 0.8125, 0.7253], ["O", 0.1696, 0.3721, 0.6725], ["O", 0.6568, 0.4895, 0.7244], ["Si", 0.4108, 0.8222, 0.6969], ["O", 0.1929, 0.0515, 0.7235], ["O", 0.674, 0.8687, 0.6733], ["O", 0.6626, 0.3313, 0.9633], ["O", 0.6997, 0.1619, 0.9152], ["O", 0.7828, 0.7405, 0.7661], ["O", 0.8495, 0.8942, 0.865], ["Si", 0.2961, 0.7931, 0.8518], ["O", 0.6835, 0.6831, 0.9087], ["Si", 0.9226, 0.7301, 0.777], ["O", 0.5506, 0.057, 0.7926], ["O", 0.3716, 0.0497, 0.9135], ["O", 0.3871, 0.8391, 0.8832], ["O", 0.77, 0.0219, 0.819], ["O", 0.5202, 0.4945, 0.673], ["O", 0.5039, 0.5779, 0.7479], ["O", 0.5998, 0.3598, 0.8393], ["Si", 0.8974, 0.0371, 0.8439], ["O", 0.1345, 0.3049, 0.9591], ["Si", 0.1526, 0.3918, 0.7095], ["Si", 0.6897, 0.1193, 0.8162], ["O", 0.7952, 0.1149, 0.9649], ["O", 0.0087, 0.7079, 0.7476], ["O", 0.9574, 0.4581, 0.6744], ["O", 0.3158, 0.6561, 0.9628], ["O", 0.8477, 0.1409, 0.6724], ["O", 0.9883, 0.2852, 0.7204], ["O", 0.2501, 0.3314, 0.7236], ["O", 0.6168, 0.4743, 0.7875], ["O", 0.5949, 0.3087, 0.8972], ["O", 0.3167, 0.1542, 0.6717], ["Si", 0.0556, 0.7353, 0.89], ["O", 0.3495, 0.9425, 0.8343], ["O", 0.7833, 0.9348, 0.7282], ["O", 0.9206, 0.1766, 0.8629], ["Si", 0.0529, 0.1419, 0.9402], ["O", 0.669, 0.3519, 0.6749], ["Si", 0.7468, 0.0057, 0.6985], ["Ta", 0.1768, 0.5411, 0.9314], ["O", 0.8461, 0.3871, 0.8646], ["O", 0.1759, 0.8875, 0.9605], ["O", 0.4768, 0.965, 0.6738], ["O", 0.5542, 0.7502, 0.8613], ["O", 0.8055, 0.6398, 0.6736], ["O", 0.6241, 0.8983, 0.914], ["O", 0.9118, 0.0932, 0.9184], ["Si", 0.4884, 0.7742, 0.8947], ["O", 0.7078, 0.6376, 0.8428], ["O", 0.367, 0.1698, 0.9619], ["O", 0.1775, 0.1304, 0.9225], ["O", 0.6806, 0.8115, 0.9631], ["O", 0.5313, 0.5287, 0.9609], ["Si", 0.1314, 0.0527, 0.7986], ["O", 0.515, 0.0213, 0.9621], ["O", 0.3657, 0.6181, 0.9084], ["O", 0.3562, 0.685, 0.6734], ["Si", 0.749, 0.0533, 0.9294], ["O", 0.2811, 0.8222, 0.7161], ["Ta", 0.544, 0.1823, 0.9341], ["Si", 0.3757, 0.9836, 0.7986], ["O", 0.1079, 0.8909, 0.9035], ["O", 0.8135, 0.2778, 0.8019], ["Si", 0.5927, 0.4935, 0.8242], ["Si", 0.7756, 0.7239, 0.8755], ["Ta", 0.8337, 0.3118, 0.7069], ["O", 0.1227, 0.7217, 0.8565], ["O", 0.6891, 0.109, 0.7143], ["Si", 0.2188, 0.0026, 0.9303], ["O", 0.4497, 0.5146, 0.8249], ["O", 0.8861, 0.6651, 0.8835], ["O", 0.14, 0.1618, 0.7715], ["O", 0.5592, 0.7684, 0.7958], ["Si", 0.2506, 0.204, 0.7426], ["Si", 0.6636, 0.2956, 0.8655], ["Si", 0.1724, 0.0174, 0.687], ["O", 0.422, 0.2829, 0.7511], ["Si", 0.5468, 0.4509, 0.7535], ["O", 0.0532, 0.0812, 0.8278], ["Si", 0.6626, 0.4986, 0.6878], ["Ta", 0.9598, 0.4664, 0.8104], ["O", 0.832, 0.4061, 0.7395], ["O", 0.1126, 0.6543, 0.9131], ["O", 0.9949, 0.0114, 0.9652], ["O", 0.1597, 0.8687, 0.6731], ["O", 0.0972, 0.5334, 0.7801], ["O", 0.817, 0.666, 0.9616]]}, "definitions": "The barrier for holes is the channel's valence edge less the insulator's, and that for electrons is the insulator's conduction edge less the channel's. By our own rule, the glass's valence edge passes over one filled level for every 20 anions, which in oxides usually puts it 0.2 to 0.7 eV under the highest, and with nitrogen can put it further. Its conduction edge passes over up to as many empty levels that are spread over fewer than ten atoms.", "run_times": ["r²SCAN and HSE06 on the channel's crystal (8 atoms): 8 s on 16 vCPUs (Intel Xeon).", "melt, quench and vibrations of the glass with PET-MAD, 6 runs (124 atoms): 1,035 to 2,204 s each on 4 vCPUs (AMD EPYC, Intel Xeon).", "r²SCAN relaxation of the glass in the DFT code, 6 runs (124 atoms): 179 to 843 s each on 16 vCPUs (AMD EPYC).", "levels of the glass in the DFT code, once with HSE06 and twice with dielectric-dependent PBE0, 6 runs (124 atoms): 319 to 1,192 s each on 16 vCPUs (AMD EPYC, Intel Xeon).", "melt and quench of the insulator on the channel with PET-MAD, 10 runs (273 atoms): 682 to 2,113 s each on 16 vCPUs (AMD EPYC, Intel Xeon).", "r²SCAN relaxation of the stack in the DFT code, 10 runs (369 atoms): 154 to 502 s each on 16 vCPUs (AMD EPYC, Intel Xeon)."]}